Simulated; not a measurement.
{"formula": "Bi6MgO8(SO4)2", "space_group": "C2", "property": "point defect", "of": {"defect": "Bi on Mg's site"}, "method": {"name": "r²SCAN supercell at one k-point, searched from several starting structures in PBEsol, corrected for its size, and set against HSE06's band edges", "program": "VASP 6.6.1, with our DFT code for the band edges and the permittivity, and pydefect 0.10.1 for the correction"}, "notes": ["Charges from +3 to −3 were calculated, in a supercell of 75 atoms whose images lie 11.3 Å apart. There, at one mean-value k-point, away from Γ, VASP relaxed 26 defect structures with PBEsol, and then, with r²SCAN, the best at each charge that the defect held. A relaxation stops, often at its first step in the second functional, once it is predicted to gain under 4 meV more in the first or 8 meV in the second, and that gain is counted. One that runs out of steps may have up to 50 meV left. The size correction (after Kumagai and Oba) uses a static permittivity of 13 to 28 by axis.", "The band edges are HSE06's, by our DFT code, 4.3 eV apart. Aligned by the mean electrostatic potential, HSE06's valence-band top lies 0.55 eV below r²SCAN's, and its conduction-band bottom 0.23 eV above r²SCAN's, whose gap is 3.52 eV with the supercell's settings. These values leave out spin–orbit coupling, which narrows the ground state's gap by 0.33 eV. Unless it is said below, a deep level stays put while those edges move, so its depth changes by that edge's shift.", "Only the nearest neighbours are listed, so longer bonds may be left out.", "The remaining notes are on the crystal's structure and ground state.", "With spin–orbit coupling a gap in r²SCAN is usually too narrow, so it needn't be nearer the real one than the gap without."], "caution": "Some of these results are doubtful; see the notes after them.", "values": {"stable_charges": null, "transition_levels": null, "formation_energy_with_fermi_level_at_valence_band_top_eV": null, "formation_energy_with_fermi_level_in_mid_gap_eV": null}, "structure": {"cell": {"a": 15.557, "b": 5.543, "c": 11.347, "beta": 131.85}, "sites": [["Bi", "4c", 0.0221, 0, 0.6947], ["Bi", "4c", 0.1535, 0.5054, 0.6457], ["Bi", "4c", 0.1608, 0.5787, 0.9906], ["Mg", "2a", 0, 0.9898, 0], ["S", "4c", 0.142, 0.4674, 0.2733], ["O", "2b", 0, 0.2774, 0.5], ["O", "2b", 0, 0.7558, 0.5], ["O", "4c", 0.0696, 0.4965, 0.3145], ["O", "4c", 0.093, 0.9313, 0.9436], ["O", "4c", 0.1061, 0.2437, 0.1776], ["O", "4c", 0.1192, 0.6775, 0.1723], ["O", "4c", 0.1622, 0.7286, 0.8111], ["O", "4c", 0.1729, 0.2339, 0.8141], ["O", "4c", 0.2348, 0.9551, 0.5871]], "relaxed_in": "r²SCAN", "starting_structure": "a guess, made by putting other elements into another crystal's structure, and relaxing or resizing it with learned potentials"}, "ground_state": {"method": "r²SCAN", "program": "our DFT code", "energy_above_hull_meV_per_atom": 0, "magnetic_order": "none"}, "notes_on_the_results": {"notes": ["The defect's levels aren't settled, since at a charge of −1 and −3 the whole cell rearranged. Started from the same rearrangement, the perfect supercell gains nothing that matters in PBEsol, so the rearrangement is the defect's own, and reaches too far for this cell.", "The study goes on without counting those runs of the defect, so none of the numbers below is settled. That leaves no calculated state at a charge of −3, though one there may be stable. It may lie far lower, so any formation energy below may be far too high, and any charge beyond those that were calculated is a guess. As the Fermi level rises through the gap, the defect's charge goes from +3 to +2, then +1, then 0, then −1, then −2. (+3/+2) lies 0.51 eV above the valence-band top and 3.79 eV below the conduction-band bottom. (+2/+1) lies 0.74 eV above the valence-band top and 3.56 eV below the conduction-band bottom. (+1/0) lies 3.61 eV above the valence-band top and 0.69 eV below the conduction-band bottom. (0/−1) lies 3.69 eV above the valence-band top and 0.62 eV below the conduction-band bottom. (−1/−2) lies 3.82 eV above the valence-band top and 0.48 eV below the conduction-band bottom.", "At a charge of +3, it has 6 O at 1.97 to 2.26 Å, where Mg had 6 O at 1.96 to 2.33 Å. At a charge of +2, with one unpaired electron and 66% of the atoms' spin on two O, it has 6 O at 2.11 to 2.36 Å, where Mg had 6 O at 1.96 to 2.33 Å. At a charge of +1, it has 6 O at 2.15 to 2.47 Å, where Mg had 6 O at 1.96 to 2.33 Å, and lies 0.3 Å off the site. At a charge of 0, with one unpaired electron and 53% of the atoms' spin on one Bi, it has 4 O at 2.23 to 2.45 Å, where Mg had 6 O at 1.96 to 2.33 Å (of which 2 O are now 2.83 Å away), and lies 0.6 Å off the site, and 4 O atoms have moved 0.7 Å away from the defect's site. At a charge of −1, it has 4 O at 2.22 to 2.70 Å, where Mg had 6 O at 1.96 to 2.33 Å (of which 2 O are now 2.75 to 2.96 Å away), and lies 0.4 Å off the site, and 4 O atoms have moved 0.7 to 0.9 Å away from the defect's site.", "Formation energy, not settled: 0.11 eV with the Fermi level in mid-gap (−3.30 eV at the valence-band top and 0.47 eV at the conduction-band bottom), under the conditions of growth that favour the defect most, with chemical potentials, counted from the elements at 0 K, of −0.21 eV for Bi and −4.65 eV for Mg, in equilibrium with solid Bi₁₄O₂₀(SO₄) from the Materials Project, solid Bi₂O₂(SO₄) from OQMD and solid Bi₂O₂S from the Materials Project. Under the conditions that favour it least, it costs 1.32 eV more. Where the energy is below zero, the defect would form until it had moved the Fermi level.", "At a charge of +2 the defect can capture an electron from the conduction-band bottom, which frees 3.56 eV. Its luminescence isn't settled, since its levels aren't, so these numbers are only for information. The atoms then move, by 6.9 amu^½ Å in mass-weighted distance, and give 1.14 eV to phonons, so the emission peaks at 2.42 eV. Of that relaxation, 0.29 eV is the correction for the cell's size, mostly for the ions' polarisation beyond it. The motion and its forces are only those within the cell. By the forces that set off that motion, the phonons' mean energy is 57 meV, and so the Huang–Rhys factor is 20. That makes the band 0.60 eV wide at half its height in the cold, and 0.67 eV at 300 K. The two states' parabolas cross 1.3 eV up, which is the classical barrier to capture without light. Any error in HSE06's gap passes into these energies.", "At a charge of −1 and −3 at least one starting structure didn't settle, or rearranged the whole cell, and is left out.", "These further numbers aren't settled. States at a charge of −1 and −3 aren't counted, since the whole cell rearranged. If they are counted, then by r²SCAN's own states, at +3, +2, +1, 0, −1, −2 and −3, (+1/−1) lies 0.83 eV below the conduction-band bottom, and (−1/−3) lies 0.41 eV below the conduction-band bottom.", "The remaining notes are on the crystal's structure and ground state.", "Without spin–orbit coupling, a wide gap in r²SCAN of an oxide of Bi is typically within about 10% of the measured edge of absorption."], "on_the_method": {"known_error": "This sort of defect wasn't checked systematically, but donors' levels deeper than 0.1 eV were 0.4 eV from measured ones on average, and anion vacancies' 0.6 eV; formation energies were 0.5 eV off for Schottky and Frenkel pairs, nearly all in halides, and a like calculation of neutral oxygen vacancies was 0.8 eV off."}}, "run_times": {"this_property": ["Our DFT code, r²SCAN single point (25 atoms, 24 k-points): 19 s on 4 vCPUs (Intel Xeon).", "Our DFT code, HSE06 single point with band energies (25 atoms, 24 k-points, bands at 1 k-point): 2.5 min on 16 vCPUs (Intel Xeon).", "Our DFT code, r²SCAN single point with band energies (25 atoms, 72 k-points, bands at 4 k-points): 15 s on 16 vCPUs (Intel Xeon).", "Our DFT code, r²SCAN DFPT Γ-point phonons, permittivity and Born charges with their ground state (25 atoms, 24 k-points, further k-points of its own for the field's response): 2.3 min on 16 vCPUs (Intel Xeon).", "pydefect, finite-size charge corrections, 32 runs: 2 to 3 s each on 4 vCPUs (AMD EPYC), summing to 87 s.", "Its runs, timed or not, include those on the perfect crystal, and any on an element, but not those behind its hull of competing phases."]}}